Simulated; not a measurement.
{"formula": "YOF", "space_group": "P4/nmm", "property": "point defect", "of": {"defect": "Hf on Y's site"}, "method": {"name": "r²SCAN supercell at one k-point, searched from several starting structures in PBEsol, corrected for its size, and set against HSE06's band edges", "program": "VASP 6.6.1, with our DFT code for the band edges and the permittivity, and pydefect 0.10.1 for the correction", "known_error": "Twenty donors' levels were 0.15 eV from measured ones on average, but the seven deeper than 0.1 eV were 0.4 off and the worst 1.4; formation energies were 0.5 eV off for Schottky and Frenkel pairs, nearly all in halides, and a like calculation of neutral oxygen vacancies was 0.8 eV off."}, "notes": ["Charges from +1 to −3 were calculated, in a supercell of 60 atoms whose images lie 10.2 Å apart. There, at one mean-value k-point, away from Γ, VASP relaxed 16 defect structures with PBEsol, and then, with r²SCAN, the best at each charge that the defect held. A relaxation stops, often at its first step in the second functional, once it is predicted to gain under 4 meV more in the first or 8 meV in the second, and that gain is counted. One that runs out of steps may have up to 50 meV left. The size correction (after Kumagai and Oba) uses a static permittivity of 9.2 to 15.8 by axis.", "Only the nearest neighbours are listed, so longer bonds may be left out.", "The remaining notes are on the crystal's structure and ground state.", "A real form can lie above another if it is made at high pressure or temperature. DFT can also misrank two forms, as r²SCAN puts rutile above anatase, and hcp Co above bcc.", "The gap in r²SCAN is typically 20 to 30% too narrow, by our tests."], "caution": "Some of these results are doubtful; see the notes after them.", "structure": {"origin_choice": 2, "cell": {"a": 3.833, "c": 5.45}, "sites": [["Y", "2c", 0.25, 0.25, 0.2113], ["O", "2a", 0.75, 0.25, 0], ["F", "2b", 0.75, 0.25, 0.5]], "relaxed_in": "r²SCAN", "starting_structure": "a calculated one from the Materials Project"}, "values": {"stable_charges": null, "transition_levels": null, "formation_energy_with_fermi_level_at_valence_band_top_eV": null, "formation_energy_with_fermi_level_in_mid_gap_eV": null}, "ground_state": {"method": "r²SCAN", "program": "our DFT code", "energy_above_hull_meV_per_atom": 17, "magnetic_order": "none"}, "notes_on_the_results": {"notes": ["The band edges are HSE06's, by our DFT code, 6.6 eV apart. Aligned by the mean electrostatic potential, HSE06's valence-band top lies 0.73 eV below r²SCAN's, and its conduction-band bottom 0.34 eV above r²SCAN's, whose gap is 5.57 eV with the supercell's settings. Unless it is said below, a deep level stays put while those edges move, so its depth changes by that edge's shift.", "The defect's levels aren't settled, since at a charge of −2 and −3 the whole cell rearranged. Started from the same rearrangement, the perfect supercell gains nothing that matters in PBEsol, so the rearrangement is the defect's own, and reaches too far for this cell.", "The study goes on without counting those runs of the defect, so none of the numbers below is settled. That leaves no calculated state at a charge of −2 and −3, though one there may be stable. It may lie far lower, so any formation energy below may be far too high, and any charge beyond those that were calculated is a guess. As the Fermi level rises through the gap, the defect's charge goes from +1 to 0, then −1. (+1/0) lies 5.41 eV above the valence-band top and 1.22 eV below the conduction-band bottom. (0/−1) lies 5.55 eV above the valence-band top and 1.09 eV below the conduction-band bottom. A missing state could only deepen the donor level.", "At a charge of +1, it has 4 O at 2.06 Å and 4 F at 2.41 to 2.48 Å, where Y had 4 O at 2.24 Å and 4 F at 2.48 Å. At a charge of 0, with one unpaired electron and 72% of the atoms' spin on one Hf, it has 4 O at 2.03 Å, where Y had 4 O at 2.24 Å and 4 F at 2.48 Å, and lies 0.4 Å off the site. At a charge of −1, it has 4 O at 2.02 Å, where Y had 4 O at 2.24 Å and 4 F at 2.48 Å, and lies 0.6 Å off the site.", "Formation energy, not settled: −0.41 eV with the Fermi level in mid-gap (−3.73 eV at the valence-band top and 0.59 eV at the conduction-band bottom), under the conditions of growth that favour the defect most, with chemical potentials, counted from the elements at 0 K, of −0.05 eV for Hf and −1.20 eV for Y, in equilibrium with solid Hf₆O (structure by analogy), solid Y₃O₂F₅ (structure by analogy) and solid Y₄Hf₃O₁₂ from our own calculations. Where the energy is below zero, the defect would form until it had moved the Fermi level.", "At a charge of 0 the defect can capture a hole from the valence-band top, which frees 5.41 eV. Its luminescence isn't settled, since its levels aren't, so these numbers are only for information. The atoms then move, by 4.8 amu^½ Å in mass-weighted distance, and give 1.70 eV to phonons, so the emission peaks at 3.71 eV. Of that relaxation, 0.50 eV is the correction for the cell's size, mostly for the ions' polarisation beyond it. The motion and its forces are only those within the cell. By the forces that set off that motion, the phonons' mean energy is 47 meV, and so the Huang–Rhys factor is 36. That makes the band 0.67 eV wide at half its height in the cold, and 0.79 eV at 300 K. The two states' parabolas cross 2.0 eV up, which is the classical barrier to capture without light. Any error in HSE06's gap passes into these energies.", "At a charge of −2 and −3 at least one starting structure didn't settle, or rearranged the whole cell, and is left out. Where Hf has a partly filled d or f shell, its levels are less sure, since r²SCAN misplaces such a shell.", "These further numbers aren't settled. States at a charge of −2 and −3 aren't counted, since the whole cell rearranged. If they are counted, then by r²SCAN's own states, at +1, 0, −1, −2 and −3, (0/−3) lies 1.22 eV below the conduction-band bottom, and the uncounted state at a charge of −2 misses being stable by 0.31 eV.", "The remaining notes are on the crystal's structure and ground state.", "The crystal lies 17 meV per atom above another structure of this formula, a measured one (COD 2106385) in space group R-3m."]}, "run_times": {"this_property": ["Our DFT code, r²SCAN single point (6 atoms, 108 k-points): 4 s on 4 vCPUs (AMD EPYC).", "Our DFT code, HSE06 single point with band energies (6 atoms, 64 k-points, bands at 4 k-points): 15 s on 16 vCPUs (AMD EPYC).", "Our DFT code, r²SCAN single point with band energies (6 atoms, 216 k-points, bands at 4 k-points): 5 s on 4 vCPUs (AMD EPYC).", "Our DFT code, r²SCAN DFPT Γ-point phonons, permittivity and Born charges with their ground state (6 atoms, 108 k-points, 108-point k-mesh for the density and further k-points of its own for the field's response): 17 s on 4 vCPUs (AMD EPYC).", "pydefect, finite-size charge corrections, 21 runs: 2 s each on 4 vCPUs, summing to 42 s.", "Its runs, timed or not, include those on the perfect crystal, and any on an element, but not those behind its hull of competing phases."]}}